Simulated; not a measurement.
{"series": "GaN with 4 Zn on cation sites and 4 Ti on cation sites, in a cell of 48 formula units, as a film", "what_changes": "the strain", "about": "These values are gathered from the members' own records, and the series may have further members that aren't given here. A pair of members is compared in the methods that have both. The methods disagree on it if two put it in opposite orders, each by more than any stated margin, and it's otherwise too close to tell if one is within that margin. Signs are counted likewise. A percentage is null where the mean size is within the margin. Agreement between methods doesn't show that they're right.", "quantities": [{"quantity": "the wurtzite phase's gap, in eV", "methods_and_checks": ["DFT, from structures that the learned potential PET-MAD proposed. Each semilocal functional has its own relaxations, and any other method is a single point on those of r²SCAN+rVV10. A film is a bulk cell, strained from its own composition's stress-free wurtzite phase. The gap counts a defect's level. The nearest checks against measurements follow. The HSE06 gap, against AlScN, AlBN, AlYN and ZnMgO films: 12% off on 13 values (mark 10%); the changes are 39% off; 7 of 8 go the right way. This missed our marks."], "members": [{"member": "-2%", "r²SCAN+rVV10": 1.75, "r²SCAN": 1.77, "PBEsol": 1.47, "LDA": 1.41, "HSE06": 2.65}, {"member": "0%", "r²SCAN+rVV10": 1.88, "r²SCAN": 1.9, "PBEsol": 1.61, "LDA": 1.56, "HSE06": 2.79}, {"member": "2%", "r²SCAN+rVV10": 1.94, "r²SCAN": 1.95, "PBEsol": 1.62, "LDA": 1.63, "HSE06": 2.85}], "agreement": {"margin": 0.03, "all methods": {"on_each_member's_sign": {"agree": 3, "disagree": 0}, "on_each_pair's_order": {"agree": 2, "disagree": 0, "too_close_to_tell": 1}}, "r²SCAN against r²SCAN+rVV10": {"on_each_member's_sign": {"agree": 3, "disagree": 0}, "on_each_pair's_order": {"agree": 3, "disagree": 0}, "mean_difference": 0.0167, "mean_absolute_difference_as_percent_of_the_mean_size": 0.9, "mean_absolute_difference_in_changes_between_members_as_percent_of_their_mean_size": 5.3}, "PBEsol against r²SCAN+rVV10": {"on_each_member's_sign": {"agree": 3, "disagree": 0}, "on_each_pair's_order": {"agree": 2, "disagree": 0, "too_close_to_tell": 1}, "mean_difference": -0.29, "mean_absolute_difference_as_percent_of_the_mean_size": 15.6, "mean_absolute_difference_in_changes_between_members_as_percent_of_their_mean_size": 26.3}, "LDA against r²SCAN+rVV10": {"on_each_member's_sign": {"agree": 3, "disagree": 0}, "on_each_pair's_order": {"agree": 3, "disagree": 0}, "mean_difference": -0.323, "mean_absolute_difference_as_percent_of_the_mean_size": 17.4, "mean_absolute_difference_in_changes_between_members_as_percent_of_their_mean_size": 15.8}, "HSE06 against r²SCAN+rVV10": {"on_each_member's_sign": {"agree": 3, "disagree": 0}, "on_each_pair's_order": {"agree": 3, "disagree": 0}, "mean_difference": 0.907, "mean_absolute_difference_as_percent_of_the_mean_size": 48.8, "mean_absolute_difference_in_changes_between_members_as_percent_of_their_mean_size": 5.3}}}, {"quantity": "the barrier to uniform reversal by the layered hexagonal structure, in meV per formula unit", "methods_and_checks": ["DFT, from structures that the learned potential PET-MAD proposed. Each semilocal functional has its own relaxations, and any other method is a single point on those of r²SCAN+rVV10. A film is a bulk cell, strained from its own composition's stress-free wurtzite phase. A barrier is its top over the starting state, so it leaves out the larger climb from any lower structure on the way. Barriers have no measured values. The nearest checks against measurements follow, for r²SCAN+rVV10. The steepest slope of a uniform reversal's energy against its polarisation, in stress-free cells, against alloy films' coercive fields: 4.0 times as large on 9 values (mark 50%). This missed our marks. In clamped AlScN it's 6 times. Films switch by nuclei and moving walls. That slope's relative changes, against those of coercive fields: the changes are 39% off; 12 of 14 go the right way. This met our marks."], "members": [{"member": "-2%", "r²SCAN+rVV10": 579.0, "r²SCAN": 566.7, "PBEsol": 547.9, "LDA": 577.3, "HSE06": 578.3}, {"member": "0%", "r²SCAN+rVV10": 466.5, "r²SCAN": 463.1, "PBEsol": 441.1, "LDA": 462.3, "HSE06": 471.8}, {"member": "2%", "r²SCAN+rVV10": 371.2, "r²SCAN": 374.3, "PBEsol": 350.5, "LDA": 365.0, "HSE06": 381.1}], "agreement": {"margin": 2.0, "all methods": {"on_each_member's_sign": {"agree": 3, "disagree": 0}, "on_each_pair's_order": {"agree": 3, "disagree": 0}}, "r²SCAN against r²SCAN+rVV10": {"on_each_member's_sign": {"agree": 3, "disagree": 0}, "on_each_pair's_order": {"agree": 3, "disagree": 0}, "mean_difference": -4.2, "mean_absolute_difference_as_percent_of_the_mean_size": 1.3, "mean_absolute_difference_in_changes_between_members_as_percent_of_their_mean_size": 7.4}, "PBEsol against r²SCAN+rVV10": {"on_each_member's_sign": {"agree": 3, "disagree": 0}, "on_each_pair's_order": {"agree": 3, "disagree": 0}, "mean_difference": -25.7, "mean_absolute_difference_as_percent_of_the_mean_size": 5.4, "mean_absolute_difference_in_changes_between_members_as_percent_of_their_mean_size": 5.0}, "LDA against r²SCAN+rVV10": {"on_each_member's_sign": {"agree": 3, "disagree": 0}, "on_each_pair's_order": {"agree": 3, "disagree": 0}, "mean_difference": -4.03, "mean_absolute_difference_as_percent_of_the_mean_size": 0.9, "mean_absolute_difference_in_changes_between_members_as_percent_of_their_mean_size": 2.2}, "HSE06 against r²SCAN+rVV10": {"on_each_member's_sign": {"agree": 3, "disagree": 0}, "on_each_pair's_order": {"agree": 3, "disagree": 0}, "mean_difference": 4.83, "mean_absolute_difference_as_percent_of_the_mean_size": 1.1, "mean_absolute_difference_in_changes_between_members_as_percent_of_their_mean_size": 5.1}}}, {"quantity": "the barrier on the lowest free path found, in meV per formula unit", "methods_and_checks": ["DFT, from structures that the learned potential PET-MAD proposed. Each semilocal functional has its own relaxations, and any other method is a single point on those of r²SCAN+rVV10. A film is a bulk cell, strained from its own composition's stress-free wurtzite phase. A barrier is its top over the starting state, so it leaves out the larger climb from any lower structure on the way. On a free path the rows of atoms needn't reverse in step, so its barrier depends on the cell's size. The main method is r²SCAN+rVV10. The other methods have only the saddle that is highest in the main one. Barriers have no measured values. The nearest checks against measurements follow, for r²SCAN+rVV10. The steepest slope of a uniform reversal's energy against its polarisation, in stress-free cells, against alloy films' coercive fields: 4.0 times as large on 9 values (mark 50%). This missed our marks. In clamped AlScN it's 6 times. Films switch by nuclei and moving walls. That slope's relative changes, against those of coercive fields: the changes are 39% off; 12 of 14 go the right way. This met our marks."], "members": [{"member": "-2%", "r²SCAN+rVV10": 116.3, "r²SCAN": 109.3, "PBEsol": 108.4, "LDA": 116.3, "HSE06": 106.1}, {"member": "0%", "r²SCAN+rVV10": 105.8, "r²SCAN": 99.9, "PBEsol": 98.6, "LDA": 105.6, "HSE06": 97.4}, {"member": "2%", "r²SCAN+rVV10": 95.1, "r²SCAN": 90.3, "PBEsol": 88.7, "LDA": 94.6, "HSE06": 88.3}], "agreement": {"margin": 2.0, "all methods": {"on_each_member's_sign": {"agree": 3, "disagree": 0}, "on_each_pair's_order": {"agree": 3, "disagree": 0}}, "r²SCAN against r²SCAN+rVV10": {"on_each_member's_sign": {"agree": 3, "disagree": 0}, "on_each_pair's_order": {"agree": 3, "disagree": 0}, "mean_difference": -5.9, "mean_absolute_difference_as_percent_of_the_mean_size": 5.6, "mean_absolute_difference_in_changes_between_members_as_percent_of_their_mean_size": 10.4}, "PBEsol against r²SCAN+rVV10": {"on_each_member's_sign": {"agree": 3, "disagree": 0}, "on_each_pair's_order": {"agree": 3, "disagree": 0}, "mean_difference": -7.17, "mean_absolute_difference_as_percent_of_the_mean_size": 6.8, "mean_absolute_difference_in_changes_between_members_as_percent_of_their_mean_size": 7.1}, "LDA against r²SCAN+rVV10": {"on_each_member's_sign": {"agree": 3, "disagree": 0}, "on_each_pair's_order": {"agree": 3, "disagree": 0}, "mean_difference": -0.233, "mean_absolute_difference_as_percent_of_the_mean_size": 0.2, "mean_absolute_difference_in_changes_between_members_as_percent_of_their_mean_size": 2.4}, "HSE06 against r²SCAN+rVV10": {"on_each_member's_sign": {"agree": 3, "disagree": 0}, "on_each_pair's_order": {"agree": 3, "disagree": 0}, "mean_difference": -8.47, "mean_absolute_difference_as_percent_of_the_mean_size": 8.0, "mean_absolute_difference_in_changes_between_members_as_percent_of_their_mean_size": 16.0}}}, {"quantity": "the polarisation that reverses by the layered hexagonal structure, in μC/cm²", "methods_and_checks": ["DFT, from structures that the learned potential PET-MAD proposed. Each semilocal functional has its own relaxations, and any other method is a single point on those of r²SCAN+rVV10. A film is a bulk cell, strained from its own composition's stress-free wurtzite phase. The nearest checks against measurements follow, for r²SCAN+rVV10. The polarisation, against the remanent one of AlScN, AlBN, AlYN, AlGdN, GaScN and ZnMgO films: 7% off on 15 values (mark 10%); the changes are 37% off; 6 of 6 go the right way. This met our marks."], "members": [{"member": "-2%", "r²SCAN+rVV10": 140.4, "r²SCAN": 139.6, "PBEsol": 140.1, "LDA": 143.2}, {"member": "0%", "r²SCAN+rVV10": 131.8, "r²SCAN": 131.2, "PBEsol": 131.6, "LDA": 134.3}, {"member": "2%", "r²SCAN+rVV10": 124.1, "r²SCAN": 123.8, "PBEsol": 123.9, "LDA": 126.2}], "agreement": {"margin": 0.3, "all methods": {"on_each_member's_sign": {"agree": 3, "disagree": 0}, "on_each_pair's_order": {"agree": 3, "disagree": 0}}, "r²SCAN against r²SCAN+rVV10": {"on_each_member's_sign": {"agree": 3, "disagree": 0}, "on_each_pair's_order": {"agree": 3, "disagree": 0}, "mean_difference": -0.567, "mean_absolute_difference_as_percent_of_the_mean_size": 0.4, "mean_absolute_difference_in_changes_between_members_as_percent_of_their_mean_size": 3.1}, "PBEsol against r²SCAN+rVV10": {"on_each_member's_sign": {"agree": 3, "disagree": 0}, "on_each_pair's_order": {"agree": 3, "disagree": 0}, "mean_difference": -0.233, "mean_absolute_difference_as_percent_of_the_mean_size": 0.2, "mean_absolute_difference_in_changes_between_members_as_percent_of_their_mean_size": 0.6}, "LDA against r²SCAN+rVV10": {"on_each_member's_sign": {"agree": 3, "disagree": 0}, "on_each_pair's_order": {"agree": 3, "disagree": 0}, "mean_difference": 2.47, "mean_absolute_difference_as_percent_of_the_mean_size": 1.9, "mean_absolute_difference_in_changes_between_members_as_percent_of_their_mean_size": 4.3}}}]}